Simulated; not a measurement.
{"fragment": "CHCHCHC", "formula": "C4H3", "face": "NiSi(010)", "about": "Part of a network of reactions for the thermal atomic layer deposition of NiSi on itself. The slab was cut from the crystal at rev-vdW-DF2's lattice (a = 5.156, b = 3.364, c = 5.600 Å), and is 6.7 Å thick, with its lowest 40% of atoms held and Ni and Si outermost. In rev-vdW-DF2 its surface energy is 16% above that of the lowest face that was tried, (111), at chemical potentials midway between those of the film's equilibria with its two neighbouring solids. In rev-vdW-DF2's tests of this slab with Cl, CO and an adatom, a finer k-mesh than the energies' moved an energy of adsorption by up to 0.01 eV (0.9%), a wider cell (where the site was the same) by 0.05 eV (3.9%), and more held layers by 0.03 eV (2.3%), where the percentages are of those energies' mean size. Large adsorbates in the wide cell also shift the top atoms sideways, by up to 0.5 Å, which those tests don't cover. ", "method": "Plane-wave PAW DFT. rev-vdW-DF2 made the structures and vibrations, from starts that learned potentials proposed, and r²SCAN+rVV10, optB88-vdW and RPBE are single points on those structures. optB88-vdW is close kin to rev-vdW-DF2, so their agreement shows little, and RPBE has no dispersion, so it binds large fragments too weakly. A star marks what is adsorbed. Each fragment is alone in its cell on a clean face, where a film that grows is crowded and rough. Energies are electronic, with no zero-point energy unless they say so. The slab is Ni40Si40, with its lowest 32 atoms held, in a cell of 1.16 nm² by 22.5 Å, with a dipole correction. Its k-mesh is 2×2 shifted for structures and 3×3 shifted for energies, which are extrapolated from a Gaussian smearing of 0.2 eV. Each energy had a search for lower electronic states. rev-vdW-DF2's also tested for a magnet, and the other methods have spin only where it found one. Free molecules and solids were relaxed in rev-vdW-DF2 too, in cells and meshes of their own, and each method has one cutoff for them and the slab. Atoms count as bonded within 1.22 times the sum of their covalent radii plus 0.1 Å, and hollows of different stacking aren't told apart. Wavenumbers are with the slab held still, so by the reduced mass the stretch of a bond to one of its atoms is too low, by up to about half where that atom is much the lighter.", "search": "The learned potential PET-MAD relaxed 112 starts, which were made by docking it at random sites. It then tried 64 changes to the lowest. Another learned potential relaxed 144 more starts. DFT relaxed 5 of the proposed structures.", "known_errors": ["Against 9 binding energies of H, O and small molecules on Ru, Rh and Ir, derived from measurements, the mean absolute error was 0.33 eV (29% of the mean size) in rev-vdW-DF2, 0.49 (43%) in r²SCAN+rVV10, 0.33 (29%) in optB88-vdW and 0.29 (25%) in RPBE. In rev-vdW-DF2, all of them were too strong. RPBE's error is mostly that of NH₃ and two alkanes, which it binds too weakly or not at all. In rev-vdW-DF2, 7 differences between them of over 0.2 eV (0.61 on average) were 25% off, and 100% had the right sign. So rev-vdW-DF2 missed our pass mark (0.2 eV and 25%, with differences under 50% off and 85% right in sign). Trends between faces are barely tested. No measured case had a halogen, a precursor or a large ligand, or was on Mo or a compound.", "A random 75 early fragments were searched again, about three times as hard and from another seed. In rev-vdW-DF2 that found a state over 0.1 eV lower (3% of a mean formation energy) in 6 of them, by at most 0.8 eV. The larger ones among them had had about 50 to 65 starts on PET-MAD, where later ones have 112."], "first_starts_that_became_something_else_on_PET-MAD": {"CHCHCCH*": 3, "CHCCHC* + H*": 2, "cyclo[CCH(CH)CH]*": 2, "cyclo[CCHCHCH]*": 1}, "formation_energy_eV": {"reaction": "4 CH4(g) → CHCHCHC* + 6.5 H2(g)", "rev-vdW-DF2": 3.82, "r²SCAN+rVV10": 4.17, "optB88-vdW": 3.8, "RPBE": 5.15, "range": "1.35 eV, 32% of their mean size (0.37 eV without RPBE)", "signs": "agree"}, "in_rev-vdW-DF2": {"bonded": "C to 2 Si; C to 1 Ni (×2); C to 1 Ni and 1 Si", "bonds_to_the_slab_Å": {"C1–Si(s)": [1.85, 1.88], "C2–Ni(s)": [2.03], "C4–Ni(s)": [2.28], "C6–Si(s)": [1.9], "C6–Ni(s)": [2.02]}, "own_bonds_Å": {"C1–C2": 1.43, "C2–H3": 1.09, "C2–C4": 1.44, "C4–H5": 1.09, "C4–C6": 1.45, "C6–H7": 1.1}, "bader_charge_e": -2.34, "bader_charges_e": {"C1": -1.48, "C2": -0.1, "H3": 0.06, "C4": -0.1, "H5": 0.05, "C6": -0.81, "H7": 0.05}, "work_function_eV": {"clean": 5.01, "with_it": 4.57}, "d_band_centre_of_the_bonded_atoms_when_clean_eV": -1.77, "largest_move_of_a_slab_atom_Å": 1.03, "wavenumbers_cm-1": "183 237 291 363 432 503 546 688 751 783 836 875 968 1069 1148 1177 1327 1350 3021 3059 3072", "poses_and_their_eV_above_it_on_the_structures_mesh": [["C to 2 Si; C to 1 Ni (×2); C to 1 Ni and 1 Si", 0.0], ["C to 1 Ni and 2 Si; C to 1 Ni; C to 1 Si", 0.26], ["C to 1 Ni and 2 Si; C to 1 Ni; C to 2 Si", 0.28], ["C to 1 Ni and 2 Si; C to 1 Ni; C to 1 Ni and 1 Si", 0.37], ["C to 2 Ni and 1 Si; C to 1 Ni; C to 2 Si", 0.57]], "structure_Å": "C1 0.00 0.00 0.79; C2 1.07 0.16 1.73; H3 1.23 1.06 2.32; C4 1.84 -1.04 1.96; H5 2.62 -1.04 2.73; C6 1.37 -2.27 1.36; H7 1.52 -3.19 1.93; Si(s) -0.18 -1.82 0.36; Si(s) -1.28 1.07 0.01; Ni(s) 2.25 0.16 0.07; Ni(s) 2.81 -2.42 -0.06"}, "notes_on_the_results": {"doubts": ["It moves an atom of the slab by 1.03 Å, so it doesn't simply lie on the face as that was cut."]}, "run_times": ["a search for a fragment's poses with the learned potential PET-MAD (87 atoms): 529 s on 16 vCPUs (AMD EPYC).", "relaxations with a learned potential, and not DFT (87 atoms): 31 s on one shared H100.", "rev-vdW-DF2 relaxation of a slab, 6 runs (80 to 87 atoms): 40 to 233 s each on 16 vCPUs (AMD EPYC, Intel Xeon).", "rev-vdW-DF2 single point on a slab, with a search for lower electronic states, 3 runs (80 to 87 atoms): 25 to 288 s each on 16 vCPUs (AMD EPYC, Intel Xeon).", "r²SCAN+rVV10 single point on a slab, with a search for lower electronic states, 2 runs (80 to 87 atoms): 243 to 533 s each on 16 vCPUs (Intel Xeon).", "optB88-vdW single point on a slab, with a search for lower electronic states, 2 runs (80 to 87 atoms): 48 to 57 s each on 16 vCPUs (AMD EPYC, Intel Xeon).", "RPBE single point on a slab, with a search for lower electronic states, 2 runs (80 to 87 atoms): 28 to 123 s each on 16 vCPUs (AMD EPYC, Intel Xeon).", "rev-vdW-DF2 force constants of an adsorbate by finite differences in the DFT code, 2 runs (87 atoms): 250 to 554 s each on 16 vCPUs (AMD EPYC, Intel Xeon)."]}